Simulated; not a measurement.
{"series": "A radical breaks one of a surface atom's bonds (the etchant: H; the surface: Si₀.₅Ge₀.₅(100)-(2×1), with one X on each dimer atom; the site: atom 50, (*Si)₂GeX₂; the bond: to *Si (a back bond); the atom's end groups: X₂; the atom's bonds to the solid: 2; the atom that the radical attacks: the reacting one; the earlier steps: 1 × X₂)", "what_changes": "the halogen X", "about": "These values are gathered from the members' own records, and the series may have further members that aren't given here. A pair of members is compared in the methods that have both. The methods disagree on it if two put it in opposite orders, each by more than any stated margin, and it's otherwise too close to tell if one is within that margin. Signs are counted likewise. A percentage is null where the mean size is within the margin. Agreement between methods doesn't show that they're right.", "quantities": [{"quantity": "the reaction energy, in eV", "methods_and_checks": ["Plane-wave PAW DFT on slabs in the DFT code, with no zero-point terms. A learned potential proposed the structures, r²SCAN+rVV10 converged them, and any other method is a single point on those. For five abstractions of H from silanes and germane by H or Br atoms in the gas, whose measured activation energies are 0.03 to 0.22 eV, r²SCAN+rVV10 and HSE06-D3(BJ) gave no barrier, and CCSD(T) on r²SCAN+rVV10's paths was 67% too low, so all missed our mark. The highest step of one atom's removal didn't predict the measured activation energies of eight whole etches of Si and SiO₂, and missed our mark. Three of those, all by halogens or their atoms, had a stage for which no path to a stable product was found, and the other five were off by 0.8 eV on average (about 80%). RPBE has no dispersion term, so can put a state that dispersion binds, as it does a large adsorbed molecule, far too high. The methods' agreement is therefore also counted without it."], "members": [{"member": "F", "note": "Its own record lists a doubt. A search for the etchant's first reaction there has a record of its own. It's to the lowest product found. The first search's product gives -1.22 eV in r²SCAN+rVV10.", "r²SCAN+rVV10": -1.32, "HSE06-D3(BJ)": -1.22, "rev-vdW-DF2": -1.42, "RPBE": -1.21}, {"member": "Cl", "note": "Its own record lists a doubt. Its layer is crowded, and the value includes that strain or its relief. It's to the lowest product found. The first search's product gives -1.97 eV in r²SCAN+rVV10.", "r²SCAN+rVV10": -2.13, "HSE06-D3(BJ)": -2.04, "rev-vdW-DF2": -2.08, "RPBE": -1.99}], "agreement": {"margin": 0.03, "all methods but RPBE": {"on_each_member's_sign": {"agree": 2, "disagree": 0}, "on_each_pair's_order": {"agree": 1, "disagree": 0}}, "all methods": {"on_each_member's_sign": {"agree": 2, "disagree": 0}, "on_each_pair's_order": {"agree": 1, "disagree": 0}}, "HSE06-D3(BJ) against r²SCAN+rVV10": {"on_each_member's_sign": {"agree": 2, "disagree": 0}, "on_each_pair's_order": {"agree": 1, "disagree": 0}, "mean_difference": 0.095, "mean_absolute_difference_as_percent_of_the_mean_size": 5.5, "mean_absolute_difference_in_changes_between_members_as_percent_of_their_mean_size": 1.2}, "rev-vdW-DF2 against r²SCAN+rVV10": {"on_each_member's_sign": {"agree": 2, "disagree": 0}, "on_each_pair's_order": {"agree": 1, "disagree": 0}, "mean_difference": -0.025, "mean_absolute_difference_as_percent_of_the_mean_size": 4.3, "mean_absolute_difference_in_changes_between_members_as_percent_of_their_mean_size": 18.5}, "RPBE against r²SCAN+rVV10": {"on_each_member's_sign": {"agree": 2, "disagree": 0}, "on_each_pair's_order": {"agree": 1, "disagree": 0}, "mean_difference": 0.125, "mean_absolute_difference_as_percent_of_the_mean_size": 7.2, "mean_absolute_difference_in_changes_between_members_as_percent_of_their_mean_size": 3.7}}}]}